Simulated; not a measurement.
{"formula": "Zr3Ir2CuZnGa2", "space_group": "Amm2", "property": "electric field gradients and quadrupole couplings", "method": {"name": "r²SCAN", "program": "dft", "known_error": "These runs use's own PAW data, which differ from the ground state's."}, "notes": ["The gradients are for atoms at rest. Vzz is the tensor's principal value of largest size. A coupling is the size of eQVzz/h, for the isotope's tabulated quadrupole moment Q (Stone, IAEA, INDC(NDS)-0833, 2021). A site's number counts its element's sites in the structure's order.", "Spin–orbit coupling is left out, which can move the gradients at and beside Ir. In our tests it moved some heavy elements' by next to nothing, and Bi's in Bi₂Se₃ by over half."], "caution": "Some of these results are doubtful; see the notes after them.", "values": {"sites": {"Zr1": {"Vzz_1e21_V_per_m2": 7.47, "asymmetry": 0.09, "isotope": "91Zr", "quadrupole_coupling_size_MHz": 31.8, "highest_NQR_line_MHz": 9.52}, "Zr2": {"Vzz_1e21_V_per_m2": 7.81, "asymmetry": 0.12, "isotope": "91Zr", "quadrupole_coupling_size_MHz": 33.3, "highest_NQR_line_MHz": 9.95}, "Ir": {"Vzz_1e21_V_per_m2": 41.2, "asymmetry": 0.11, "Vzz_axis": "along a", "isotope": "191Ir", "quadrupole_coupling_size_MHz": 813, "highest_NQR_line_MHz": 408}, "Cu": {"Vzz_1e21_V_per_m2": 3.65, "asymmetry": 0.36, "isotope": "63Cu", "quadrupole_coupling_size_MHz": 19.4, "highest_NQR_line_MHz": 9.9}, "Zn": {"Vzz_1e21_V_per_m2": -3.05, "asymmetry": 0.78, "isotope": "67Zn", "quadrupole_coupling_size_MHz": 9.0, "highest_NQR_line_MHz": 2.47}, "Ga": {"Vzz_1e21_V_per_m2": -5.15, "asymmetry": 0.98, "isotope": "69Ga", "quadrupole_coupling_size_MHz": 21.3, "highest_NQR_line_MHz": 12.2}}}, "structure": {"cell": {"a": 3.317, "b": 12.576, "c": 7.245}, "sites": [["Zr", "2a", 0, 0, 0], ["Zr", "4d", 0, 0.1971, 0.3958], ["Ir", "4e", 0.5, 0.1678, 0.0957], ["Cu", "2a", 0, 0, 0.5991], ["Zn", "2b", 0.5, 0, 0.3349], ["Ga", "4e", 0.5, 0.1309, 0.7274]], "relaxed_in": "r²SCAN", "starting_structure": "a calculated one from the Open Quantum Materials Database"}, "ground_state": {"method": "r²SCAN", "program": "dft", "energy_above_hull_meV_per_atom": 5, "magnetic_order": "none"}, "notes_on_the_results": {"notes": ["By Löwdin's projections in the DFT code, Ir's d orbitals hold 8.02 electrons, and dxy + dx²−y² − (dxz + dyz)/2 − dz² is +0.07, with z along the axis of Vzz. These counts move charge from anions to cations, so they compare only between sites with like neighbours, and to about 0.03 electron. A positive imbalance makes Vzz more positive, but uneven p orbitals, which aren't counted, often outweigh it.", "The gradient at Ir is less sure than the known error says.", "At Zr1, Zr2, Cu, Zn and Ga, a coarser mesh of k-points may change the gradient by up to a quarter, or by 0.04 × 10²¹ V/m² where it is small.", "Where the asymmetry is near 1, Vzz's sign and axis say little."]}, "run_times": {"this_property": ["r²SCAN single point with electric field gradients (9 atoms, 2,688 k-points): 4.4 min on 4 vCPUs (Intel Xeon).", "r²SCAN single point with electric field gradients on a coarser k-mesh as a check (9 atoms, 1,344 k-points): 77 s on 4 vCPUs (Intel Xeon).", "r²SCAN single point (9 atoms, 600 k-points): 65 s on 4 vCPUs (AMD EPYC).", "Together these used 27 vCPU-minutes."]}}